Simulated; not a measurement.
{"formula": "BaMg5Bi4", "space_group": "P-3m1", "property": "refractive index and optical absorption", "method": {"name": "r²SCAN+rVV10 by independent particles, moved to HSE06's gap, without excitons, local fields, phonons or spin–orbit coupling", "program": "dft", "known_error": "In our test on PbTe, whose gap spin–orbit coupling nearly closes, this method falsely made it a solar cell of 28% efficiency."}, "notes": ["If p, d or f levels of Bi form a band edge, spin–orbit coupling mixes them, which can shrink the spread between polarisations.", "The onsets share the error of HSE06's gap. In our tests on 56 compounds of Tl, Pb or Bi, HSE06 without spin–orbit coupling missed the measured gap by 0.5 eV on average, and was usually too wide.", "The remaining notes are on the crystal's structure and ground state.", "Without spin–orbit coupling, the gap in r²SCAN+rVV10 of a compound of Pb, Bi or Po can be far wider than the real one, as it is in PbTe and Bi₂Te₃.", "With spin–orbit coupling a gap in r²SCAN+rVV10 is usually too narrow, so it needn't be nearer the real one than the gap without."], "caution": "Some of these results are doubtful; see the notes after them.", "structure": {"cell": {"a": 4.756, "c": 15.643}, "sites": [["Ba", "1a", 0, 0, 0], ["Mg", "1b", 0, 0, 0.5], ["Mg", "2d", "1/3", "2/3", 0.2048], ["Mg", "2d", "1/3", "2/3", 0.67], ["Bi", "2d", "1/3", "2/3", 0.3962], ["Bi", "2d", "1/3", "2/3", 0.8581]], "relaxed_in": "r²SCAN+rVV10", "starting_structure": "a calculated one, made by putting other elements into a structure from the Materials Project or the Crystallography Open Database and relaxing it with the learned potential PET-OMat"}, "values": {"refractive_index_at_long_wavelengths": 3.62, "electronic_permittivity": 13.1, "refractive_index_at_589_nm": 4.51, "refractive_index_at_589_nm_by_polarisation": {"across c": 4.71, "along c": 4.15}, "birefringence_at_long_wavelengths": 0.175, "birefringence_at_589_nm": 0.559, "abbe_number": null, "onset_of_direct_absorption_at_1_per_μm_eV": 0.87, "onset_above_band_gap_eV": 0.29, "onset_of_direct_absorption_at_10_per_μm_eV": 1.71, "direct_absorption_at_589_nm_per_μm": 18, "efficiency_of_an_ideal_solar_cell_0.5_μm_thick_by_direct_absorption_percent": 15.2}, "ground_state": {"method": "r²SCAN+rVV10", "program": "dft", "energy_above_hull_meV_per_atom": 7, "magnetic_order": "none"}, "notes_on_the_results": {"notes": ["Spin–orbit coupling takes much of HSE06's gap, so this spectrum, which lacks it, may be far from the real one.", "Every transition is moved down by 0.02 eV, which makes the least direct gap 0.66 eV, as in HSE06. The band gap in HSE06 is 0.59 eV, and without phonons nothing is absorbed between the two.", "The transition across r²SCAN+rVV10's least direct gap, at Γ, is allowed: its Kane energy 2|p|²/m is 4.59 eV, as a mean over polarisations (0.00 across c and 14 along c). Another strong transition lies only 0.14 eV higher, and isn't counted.", "Some polarisation reaches 1 per μm at 0.76 eV, and at 0.95 eV all of them do, a spread of 0.19 eV. By axis, it is first reached at 0.95 eV across c and 0.76 eV along c.", "Up to 8 eV, the mean ε₂, smoothed, has a peak of 23 at 2.9 eV.", "Light of 589 nm lies above the direct gap, so the index there is the real part of a complex one, which we haven't tested and which can change fast with the wavelength. The mean index rises by 0.1615 from 656 to 486 nm, for an Abbe number of 21.8, which doesn't count, since the crystal absorbs at or near those wavelengths.", "Sunlight (AM1.5G) offers 62.8 mA/cm² above the band gap of 0.59 eV, of which a film 500 nm thick on a mirror, with no reflection at its front, absorbs 52.0 by direct transitions. With only the radiative loss of a perfect absorber with that gap, a film's efficiency would be 15.2%.", "Spin–orbit coupling, which is left out, leaves little or no band gap, and may move the onsets too. A solar cell's efficiency could be far from this one."]}, "run_times": {"this_property": ["HSE06 single point with band energies (10 atoms, 72 k-points, bands at 1 k-point): 29 s on 16 vCPUs (AMD EPYC).", "r²SCAN+rVV10 single point with independent-particle optics, 2 runs (10 atoms, 144 k-points): 24 s (1 k-point for the optics, 22 empty bands) and 3.4 min (59 empty bands) on 4 vCPUs (AMD EPYC).", "Together these used 23 vCPU-minutes."]}}